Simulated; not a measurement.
{"formula": "Mg2Au8Al", "space_group": "Immm", "property": "Mössbauer parameters", "of": {"nucleus": "197Au"}, "method": {"name": "r²SCAN", "program": "dft", "known_error": "Those of linear gold(I) were 11 to 38% too small, and those of square-planar gold(III) up to 1.9 mm/s off, most of all where the measured one is near zero."}, "notes": ["Spin–orbit coupling is left out, which can move the gradients at and beside Au. In our tests it moved some heavy elements' by next to nothing, and Bi's in Bi₂Se₃ by over half.", "The line was fitted to shifts from −1.47 to +2.45 mm/s, so one outside that range may be further off."], "caution": "Some of these results are doubtful; see the notes after them.", "values": {"sites": {"Au1": {"isomer_shift_mm_per_s": null, "quadrupole_splitting_mm_per_s": 1.45, "Vzz_1e21_V_per_m2": 13.3, "asymmetry": 0.41, "Vzz_axis": "along b (towards a neighbouring Au)"}, "Au2": {"isomer_shift_mm_per_s": null, "quadrupole_splitting_mm_per_s": -0.69, "Vzz_1e21_V_per_m2": -6.46, "asymmetry": 0.13, "Vzz_axis": "along c"}, "Au3": {"isomer_shift_mm_per_s": null, "quadrupole_splitting_mm_per_s": 1.32, "Vzz_1e21_V_per_m2": 12.0, "asymmetry": 0.52, "Vzz_axis": "at 77° to its shortest bond (to Al)"}}}, "structure": {"cell": {"a": 4.544, "b": 6.232, "c": 13.649}, "sites": [["Mg", "4i", 0, 0, 0.1905], ["Au", "4g", 0, 0.241, 0], ["Au", "4j", 0.5, 0, 0.3176], ["Au", "8l", 0, 0.2739, 0.3649], ["Al", "2c", 0.5, 0.5, 0]], "relaxed_in": "r²SCAN", "starting_structure": "a calculated one from the Alexandria database"}, "ground_state": {"method": "r²SCAN", "program": "dft", "energy_above_hull_meV_per_atom": 22, "magnetic_order": "none"}, "notes_on_the_results": {"notes": ["The parameters are for atoms at rest. Velocities are for the γ ray of 77.3 keV. The splitting has the sign of eQVzz, for the ground level's tabulated quadrupole moment Q of +547 mb (Stone, IAEA, INDC(NDS)-0833, 2021). A site's number counts its element's sites in the structure's order.", "At Au1 the isomer shift comes out as +1.42 mm/s.", "At Au1, a coarser mesh of k-points changes the quadrupole splitting by 0.08 mm/s.", "At Au2 the isomer shift comes out as +0.79 mm/s.", "At Au2, a coarser mesh of k-points changes the quadrupole splitting by 0.07 mm/s.", "At Au3 the isomer shift comes out as +2.54 mm/s.", "At Au3, a coarser mesh of k-points changes the quadrupole splitting by 0.07 mm/s.", "By Löwdin's projections in the DFT code, Au1's d orbitals hold 9.75 electrons, and dxy + dx²−y² − (dxz + dyz)/2 − dz² is −0.02, with z along the axis of Vzz; Au2's d orbitals hold 9.78 electrons, and dxy + dx²−y² − (dxz + dyz)/2 − dz² is +0.01, with z along the axis of Vzz; Au3's d orbitals hold 9.75 electrons, and dxy + dx²−y² − (dxz + dyz)/2 − dz² is −0.04, with z along the axis of Vzz. These counts move charge from anions to cations, so they compare only between sites with like neighbours, and to about 0.03 electron. A positive imbalance makes Vzz more positive, but uneven p orbitals, which aren't counted, often outweigh it.", "The isomer shift is against a source in Pt, from the density at the nucleus by a straight line that is fitted to the measured shifts of 12 sites. It misses those by nearly a fifth of their range, so the shift isn't given as a value."]}, "run_times": {"this_property": ["r²SCAN single point with electric field gradients (11 atoms, 960 k-points): 72 s on 4 vCPUs (Intel Xeon).", "r²SCAN single point with electric field gradients on a coarser k-mesh as a check (11 atoms, 480 k-points): 66 s on 4 vCPUs (Intel Xeon).", "r²SCAN single point (11 atoms, 480 k-points): 41 s on 4 vCPUs (AMD EPYC).", "Together these used 12 vCPU-minutes."]}}